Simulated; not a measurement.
{"formula": "AgInS2", "space_group": "R-3m", "property": "Raman spectrum", "method": {"name": "harmonic modes at Γ, from force constants, Born charges and Raman tensors by perturbation theory in r²SCAN, with Placzek's formula for a powder's areas at 532 nm and 300 K, off resonance", "program": "Our DFT code, with our own scripts for the modes, their symmetries and their areas", "known_error": "In our tests on 40 insulators, half of 110 measured Raman lines were met within 1.4%, and nine in ten within 7%."}, "notes": ["Strongest means of largest area. Widths aren't calculated, and a narrow line may stand taller.", "Only a few kinds of bond are examined in naming a mode's motion, so it may also stretch others.", "The remaining notes are on the crystal's structure and ground state.", "The measured crystal that matches it was made under high pressure, and may be only metastable at normal pressure.", "A real form can lie above another if it is made at high pressure or temperature. DFT can also misrank two forms, as r²SCAN puts rutile above anatase, and hcp Co above bcc.", "r²SCAN puts Cu's and Ag's filled d levels too high, so such a compound's gap is typically 0.6 to 1.1 eV too narrow, and can close."], "caution": "Some of these results are doubtful; see the notes after them.", "structure": {"cell": {"a": 3.787, "c": 19.266}, "sites": [["Ag", "3a", 0, 0, 0], ["In", "3b", 0, 0, 0.5], ["S", "6c", 0, 0, 0.2442]], "relaxed_in": "r²SCAN", "starting_structure": "a calculated one from the Materials Project"}, "values": {"lines_allowed_by_symmetry": 2, "strongest_line_cm-1": null, "strongest_line_percent_of_area": null, "strongest_line_efficiency_1e-9_per_cm_per_sr": null, "total_efficiency_1e-9_per_cm_per_sr": null, "lines": [{"frequency_cm-1": 118, "symmetry": "Eg", "area_percent_of_strongest": null, "kinetic_energy_and_motion": "S 100%"}, {"frequency_cm-1": 279, "symmetry": "A1g", "area_percent_of_strongest": null, "kinetic_energy_and_motion": "S 100%; stretches Ag–S and In–S"}], "optical_modes_by_where_symmetry_allows_them": {"Raman": "A1g + Eg", "infrared": "2A2u + 2Eu"}, "mean_electronic_permittivity": 9.46}, "ground_state": {"method": "r²SCAN", "program": "our DFT code", "energy_above_hull_meV_per_atom": 44, "magnetic_order": "none"}, "repeats": [{"of": "the Raman spectrum", "report": ["Where the record gives no value, any figure that this repeat has for it isn't a value either.", "The force constants were calculated again, by displacements in VASP with r²SCAN, on the first calculation's structure, with no atom relaxed again. The highest mode lies at 279 cm⁻¹."], "run_times": {"this_calculation": ["Our DFT code, r²SCAN DFPT Γ-point phonons with their ground state (4 atoms, 500 k-points): 12 s on 16 vCPUs (AMD EPYC)."]}}], "notes_on_the_results": {"notes": ["In r²SCAN the least direct gap is only 0.43 eV, under our limit of 0.7 eV, below which a response of third order depends strongly on the gap, and may not be converged. So the lines' areas are unsettled, and nothing that rests on them counts as a value.", "By the unsettled areas, the line of largest area, at 279 cm⁻¹ and of symmetry A1g, has an efficiency of 42664 × 10⁻⁹ per cm and steradian, and 94% of the area of all the lines. Together, they have 45161 × 10⁻⁹ per cm and steradian.", "In the vibration at 279 cm⁻¹, with the largest move of an atom taken as 0.1 Å, the first-order changes of length include +0.06 Å for In–S (2.65 Å long) and −0.06 Å for Ag–S (2.78 Å long).", "With a least direct gap of only 0.43 eV in r²SCAN, the Raman strengths are rough, and in our test a gap of 1.2 eV gave ZnO the wrong strongest line. They grow fast as a gap narrows, so any error in the gap shows in them, and a laser of 2.33 eV that is near the real gap, or above it, gives other strengths, by resonance.", "A separate calculation of its harmonic spectrum, by frozen waves, found no imaginary mode at its own wavevectors.", "The remaining notes are on the crystal's structure and ground state.", "The crystal lies 44 meV per atom above another structure of this formula, a measured one (COD 1509402) in space group I-42d."]}, "run_times": {"this_property": ["Our DFT code, r²SCAN DFPT Γ-point phonons, permittivity and Born charges with their ground state (4 atoms, 500 k-points, 2,916-point k-mesh for the density and further k-points of its own for the field's response): 32 s on 16 vCPUs (AMD EPYC).", "Our DFT code, r²SCAN DFPT Raman tensors and χ⁽²⁾ with their ground state (4 atoms, 6×6×6 k-mesh, 11×11×11 k-mesh for the density and further k-points of its own for the field's response): 1.7 min on 16 vCPUs (AMD EPYC).", "Together these used 36 vCPU-minutes."]}}